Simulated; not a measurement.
{"step": "Ir(CH2CHCH2)3* → Ir(CH2CHCH2)2* + CH2CHCH2*", "covered_by": "NH*, 6 in the cell, or 3.7 a nm²", "face": "Ir(111)", "about": "Part of a network of reactions for the thermal atomic layer deposition of Ir on itself. The slab was cut from the crystal at rev-vdW-DF2's lattice (a = 3.859 Å), and is 11.1 Å thick, with its lowest 67% of atoms held. In rev-vdW-DF2's tests of this slab with Cl, CO and an adatom, a finer k-mesh than the energies' moved an energy of adsorption by up to 0.02 eV (1.0%), a wider cell (where the site was the same) by 0.05 eV (2.3%), and more held layers by 0.06 eV (2.9%), where the percentages are of those energies' mean size.", "method": "Plane-wave PAW DFT in our DFT code. rev-vdW-DF2 made the structures and vibrations, from starts that learned potentials proposed, and r²SCAN+rVV10, optB88-vdW and RPBE are single points on those structures. optB88-vdW is close kin to rev-vdW-DF2, so their agreement shows little. RPBE has no dispersion, so it binds large fragments too weakly, to the slab and to each other. A star marks what is adsorbed. Energies are electronic, with no zero-point energy unless they say so. PET-MAD ran with D3 dispersion. The slab is Ir150, with its lowest 100 atoms held, in a cell of 1.61 nm² by 32.5 Å, with a dipole correction. Its k-mesh is 2×2 shifted for structures and 3×3 shifted for energies, which are extrapolated from a Gaussian smearing of 0.2 eV. Each energy had a search for lower electronic states. rev-vdW-DF2's also tested for a magnet, and the other methods have spin only where it found one. In a bond or a structure the slab's atoms are marked (s) and the layer's (l), and z is from the slab's highest atom under the layer alone. Atoms count as bonded within 1.22 times the sum of their covalent radii plus 0.1 Å, and hollows of different stacking aren't told apart. Wavenumbers are with the slab held still, so by the reduced mass the stretch of a bond to one of its atoms is too low, by up to about half where that atom is much the lighter. The layer is held still too, so the stretch of a heavy atom's bond to one of its light atoms can be several times too low. The layer's copies are spectators, and whatever the equation names is added to them. Every structure has that same count, which stay whole on the slab but are arranged anew, and its energy is taken against the layer alone, as its own search arranged it, which needn't be the lowest way. What is added can squeeze the spectators into the rest of a small cell, which can cost more than on a wide face at this coverage. Only a metal atom that is added, bare or in a complex, may bond to spectators, and not if one of its ligands is their like. Any other bond to one counts as another species, and so as another step. Whether such a layer would form, or last at a process's temperature, isn't tested here. Each reactant and product is at its lowest found, in a cell of its own with the whole layer. But Ir(CH2CHCH2)3* was sought by landing the free molecule, so a lower form may lie behind a barrier. A path may pass through such a form, and the values still count from the given one.", "the_layer_alone_in_rev-vdW-DF2": {"copies_by_their_bonds": {"N to 3 Ir": 6}}, "search": "The learned potential PET-MAD began 64 scans, tried tops in 128 further arrangements of the spectators, and refined the lowest. DFT tried 3 of its lowest paths, and a lower one may exist. Moves between sites, of the spectators too, are taken to be faster than the step.", "known_errors": ["Against 15 barriers of small molecules on Ru, Rh, Ir and NiAl, derived from measurements (three are those of functionals that match molecular beams, one of them RPBE), the mean absolute error was 0.41 eV (46% of the mean size) in rev-vdW-DF2, 0.50 (55%) in r²SCAN+rVV10, 0.35 (39%) in optB88-vdW and 0.16 (18%) in RPBE. On average rev-vdW-DF2 put the 7 from the gas 0.56 eV (77%) too low, the 5 splittings on the surface 0.29 eV (31%) too low and the 3 recombinations 0.28 eV (22%) too high. In rev-vdW-DF2, 29 differences between them of over 0.2 eV (0.87 on average) were 58% off, and 86% had the right sign. So rev-vdW-DF2 missed our pass mark (0.2 eV and 25%, with differences under 50% off and 85% right in sign). RPBE met it. Trends between faces are barely tested. No measured case had a halogen, a precursor or a large ligand, or was on Mo or a silicide.", "In all 26 whole reactions that were checked against tabulated enthalpies (of metal halides, carbonyls and RuO₄), all four methods put the way from the gaseous precursor to the film too far uphill, by a mean 1.6 to 1.9 eV a molecule (47% to 57% of the mean size). Their spread doesn't show this error, and how it's shared among the steps is unknown.", "That check is of clean faces. Among spectators only two values were checked, water's binding among O on Ru and CO's barrier to burning among O on Rh (with 0.44 of a layer, against the measured 0.5), and the mean absolute error was 0.18 eV (20% of the mean size) in rev-vdW-DF2, 0.33 (37%) in r²SCAN+rVV10, 0.18 (21%) in optB88-vdW and 0.27 (30%) in RPBE. These are too few for a pass.", "A lower arrangement may exist. A fragment that is no step's reactant has seldom had such a start.", "Of 161 random states and tops on covered faces, a search twice as long from another seed found one lower by over 0.1 eV for 29 (18%), by 1.12 eV at most, and only a higher one for 25. It found one for 1 of the 2 that had none.", "In 14 random cases with no spin in the narrower cells, VASP's r²SCAN+rVV10 gave the saddles' heights over their two ends within 0.008 eV of this program's on average (1.0% of their mean size), and 0.04 eV at worst."], "outcome": "The top is a saddle that was converged on DFT's forces, with a negative curvature along its mode. DFT relaxations from its two sides gave the structures before and after it. Those could stop at 0.05 eV/Å, so either may be a shelf and no true minimum. It's the highest point of a path of several stages, not all of which DFT followed. The saddle's mode hardly changes the reacting Ir–C distance, so it's mainly another motion, such as a turn, a slide or an approach to the slab.", "top_above_the_reactants_eV": {"covered": {"r²SCAN+rVV10": 0.89, "optB88-vdW": 0.83, "RPBE": 1.03}}, "top_above_the_free_molecule_eV": {"covered": {"r²SCAN+rVV10": -0.19, "optB88-vdW": 0.02, "RPBE": 1.83, "signs": "differ"}}, "rates": {"about": "By transition-state theory, at kT/h over the highest in free energy of the top and the two sides, with no tunnelling, diffusion or count of equivalent paths. Where two fragments meet, a constant is per site, and is to be multiplied by both coverages. The adsorbate's atoms vibrate harmonically on a rigid slab, with imaginary modes and those under 50 cm⁻¹ raised to that, which understates the entropy of what is loosely bound. They leave out the layer's own vibrations and the entropy of its arrangements. The products apart have no energy here, so no rise to them is counted.", "°C": [200, 300, 400], "forward": {"rev-vdW-DF2_zero_point_change_to_the_top_eV": -0.04, "rev-vdW-DF2_prefactor_over_the_top_at_300_°C_per_s": "1.9e+13", "log10_rate_constant_per_s": {"rev-vdW-DF2": [4.6, 6.1, 7.2], "r²SCAN+rVV10": [4.2, 5.8, 7.0], "optB88-vdW": [4.8, 6.3, 7.4], "RPBE": [2.7, 4.6, 5.9], "range": [2.1, 1.7, 1.5], "range_without_RPBE": [0.6, 0.5, 0.4]}}, "from_the_gas": {"about": "Of an ideal gas that is trapped at every collision, and then either leaves or takes this step, on 15 sites a nm². It assumes a free way to where the path begins, which may be a ready hole in the layer, so the real chance may be orders of magnitude lower.", "collisions_per_site_and_s_at_10_Pa": [4500.0, 4100.0, 3800.0], "log10_chance_per_collision_if_the_way_in_is_free": {"rev-vdW-DF2": [-5.6, -5.3, -5.2], "r²SCAN+rVV10": [-2.5, -2.8, -3.0], "optB88-vdW": [-4.7, -4.6, -4.5], "RPBE": [-24.0, -20.6, -18.1], "range": [21.5, 17.8, 15.1], "range_without_RPBE": [3.1, 2.5, 2.2]}}}, "in_rev-vdW-DF2": {"apart": {"Ir(CH2CHCH2)3*": "C to 1 Ir (×2)"}, "along_the_path": {"before": {"eV_against_the_top_on_the_structures_mesh": -0.27, "parting_Ir1–C23_Å": 2.14, "bonded": "C to 1 Ir (×2); H to 1 Ir"}, "top": {"eV_against_the_top_on_the_structures_mesh": 0.0, "parting_Ir1–C23_Å": 2.97, "bonded": "C to 1 Ir (×3)"}, "after": {"eV_against_the_top_on_the_structures_mesh": -0.72, "parting_Ir1–C23_Å": 3.78, "bonded": "C to 1 Ir (×2); Ir to a spectator's H"}}, "at_the_top": {"bonds_to_the_slab_Å": {"C18–Ir(s)": [2.17], "C21–Ir(s)": [2.27], "C23–Ir(s)": [2.1]}, "own_bonds_Å": {"Ir1–C2": 2.12, "Ir1–C5": 2.14, "C2–C5": 1.44, "Ir1–C7": 2.21, "C5–C7": 1.42, "Ir1–C10": 2.2, "Ir1–C13": 2.12, "C10–C13": 1.43, "Ir1–C15": 2.19, "C13–C15": 1.43, "C18–C21": 1.42, "C21–C23": 1.48, "Ir1–H24": 1.95, "C23–H24": 1.14}, "bader_charge_e": -0.02, "bader_charges_e": {"Ir1": 0.39, "C2": -0.08, "C5": -0.1, "C7": -0.15, "C10": -0.1, "C13": -0.1, "C15": -0.1, "C18": -0.09, "C21": -0.07, "C23": -0.1}, "work_function_eV": {"the_layer_alone": 4.24, "with_it": 3.75}, "wavenumbers_cm-1": "72i 29 32 55 59 66 81 96 123 158 181 213 318 335 349 365 375 391 405 421 447 529 553 573 706 720 762 775 787 790 871 879 885 893 904 907 912 926 926 932 948 975 986 997 1001 1142 1160 1168 1187 1192 1197 1290 1361 1365 1370 1438 1443 1447 1451 1452 2456 2989 2990 2993 3003 3006 3012 3013 3018 3021 3079 3083 3088 3091 3099", "to_the_nearest_spectators_Å": ["Ir1–H(l) 2.08", "H25–N(l) 2.59", "H6–H(l) 2.69"]}}, "notes": ["Ir(CH2CHCH2)3* is bound differently on the clean face (C to 1 Ir (×2)), so the two faces' values are of unlike states.", "The clean face's top is no saddle.", "The two faces' tops are bound in unlike ways, so their difference includes a change of path.", "In RPBE the reactant lies above the free molecule at this structure, so barriers and rates from that state mean little there."], "doubts": ["The barrier to getting through the layer from the gas has no estimate here, and may be what limits this step."], "run_times": ["a search for a fragment's layers with the learned potential PET-MAD (200 atoms): 5,851 s on 16 vCPUs (AMD EPYC).", "anneals by molecular dynamics, and relaxations with a learned potential, and not DFT (162 atoms): 202 s on one shared H100.", "relaxations with a learned potential, and not DFT (162 atoms): 1 s on one shared H100.", "rev-vdW-DF2 relaxation of a slab in our DFT code, 5 runs (162 atoms): 170 to 295 s each on 16 vCPUs (AMD EPYC).", "a run of our DFT code that needed more memory, 3 runs (162 to 187 atoms): 325 to 375 s each on 16 vCPUs (AMD EPYC, Intel Xeon).", "rev-vdW-DF2 single point on a slab in our DFT code, with a search for lower electronic states, 3 runs (162 to 187 atoms): 862 to 921 s each on 32 vCPUs (AMD EPYC).", "a search for a fragment's poses with the learned potential PET-MAD (175 atoms): 2,022 s on 16 vCPUs (AMD EPYC).", "a search for a step's saddles with the learned potential PET-MAD, 2 runs (175 to 187 atoms): 10,042 to 10,496 s each on 16 vCPUs (AMD EPYC).", "a search for a fragment's poses among spectators with the learned potential PET-MAD (187 atoms): 685 s on 16 vCPUs (AMD EPYC).", "rev-vdW-DF2 search for a saddle and its ends in our DFT code, with the learned potential PET-MAD choosing the steps (187 atoms): 8,477 s on 16 vCPUs (Intel Xeon).", "r²SCAN+rVV10 single point on a slab in our DFT code, with a search for lower electronic states, 2 runs (162 to 187 atoms): 1,064 to 1,169 s each on 16 vCPUs (AMD EPYC).", "optB88-vdW single point on a slab in our DFT code, with a search for lower electronic states, 2 runs (162 to 187 atoms): 295 to 372 s each on 16 vCPUs (AMD EPYC, Intel Xeon).", "RPBE single point on a slab in our DFT code, with a search for lower electronic states, 2 runs (162 to 187 atoms): 226 to 247 s each on 16 vCPUs (AMD EPYC).", "rev-vdW-DF2 single point on a slab in our DFT code, with a search for lower electronic states (162 atoms): 137 s on 16 vCPUs (AMD EPYC).", "rev-vdW-DF2 force constants of an adsorbate by finite differences in our DFT code, 5 runs (187 atoms): 1,732 to 2,890 s each on 16 vCPUs (AMD EPYC, Intel Xeon)."]}